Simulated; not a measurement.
{"formula": "WMnB", "space_group": "Pmma", "property": "orbital make-up of the electronic states", "method": {"name": "r²SCAN, with Löwdin's projections of the states", "program": "our DFT code", "known_error": "In our tests on 61 crystals, our DFT code and VASP agreed within 0.05 eV on a centre and 1 point on a share nine times in ten, but another choice of orbitals often changes a share by 10 to 60% of itself, and typically moves a centre by 0.1 eV, or by 0.3 for an early metal's d and 0.7 for a metal's p."}, "notes": ["Our DFT code projects the states on free atoms' orbitals, made orthogonal by Löwdin's method, and our own script averages over energy, so counts and shares are approximate.", "A shell's centre is the mean energy of the middle 80% of its filled states, over all its element's atoms, and its marks are the means around their 10% and 90% points. Its count includes its share of the bonds, so a formally empty shell has one too.", "Energies are from the Fermi level, and states are counted down to −12 eV, or −17 for W 5d and B 2p. A shell may have gaps between its marks, so its centre is a mean and needn't be a level. Weight in a distant band can pull a mark far out, and the centre too.", "Densities of states are of both spins, and are converged to about 5%, except beside narrow peaks and in dips. Those at the Fermi level are averaged over about 0.1 eV, so beside a steep edge they take in its tail.", "The rest of the states lies in shells that aren't named, such as most elements' outer s, or in no orbital, as between the atoms. Most metals' empty p shells aren't projected on, so their neighbours' counts and shares take in part of that weight.", "These states are calculated without spin–orbit coupling, which would split W 5d.", "The remaining notes are on the crystal's structure and ground state.", "A non-collinear magnetic order, of which none was calculated, may be lower.", "r²SCAN can give a metal moments that are too large, or that the real one lacks, and can choose the wrong order."], "caution": "The crystal's structure or ground state is in some doubt; see the notes after the results.", "values": {"filled_shells": {"W 5d": {"electrons_per_atom": 4.9, "centre_eV": -3.64, "lower_mark_eV": -7.2, "upper_mark_eV": -1.0}, "Mn 3d": {"electrons_per_atom": 5.8, "centre_eV": -2.47, "lower_mark_eV": -5.1, "upper_mark_eV": -0.6}, "B 2p": {"electrons_per_atom": 2.7, "centre_eV": -4.74, "lower_mark_eV": -7.9, "upper_mark_eV": -2.1}}, "states_at_the_fermi_level_per_eV_per_atom": 0.44, "mean_states_per_eV_per_atom_in_ranges_from_the_fermi_level": {"−1.5 to 0 eV": 0.63, "−0.3 to 0 eV": 0.5, "0 to 0.3 eV": 0.39, "0 to 1.5 eV": 0.52}, "shares_at_the_fermi_level_percent": {"Mn 3d": 56, "W 5d": 35, "B 2p": 6, "the rest": 4}, "states_at_the_fermi_level_per_eV_per_atom_of_its_element": {"W 5d": 0.46, "Mn 3d": 0.75, "B 2p": 0.078}}, "structure": {"cell": {"a": 10.226, "b": 3.14, "c": 5.962}, "sites": [["W", "2e", 0.25, 0, 0.1452], ["W", "4i", 0.0454, 0, 0.7668], ["Mn", "2f", 0.25, 0.5, 0.7977], ["Mn", "4j", 0.1251, 0.5, 0.4297], ["B", "2e", 0.25, 0, 0.5515], ["B", "4j", 0.0876, 0.5, 0.0531]], "relaxed_in": "r²SCAN", "starting_structure": "a calculated one from the Alexandria database"}, "ground_state": {"method": "r²SCAN", "program": "our DFT code", "energy_above_hull_meV_per_atom": 47, "magnetic_order": "antiferromagnetic"}, "notes_on_the_results": {"notes": ["Within 1.5 eV of the Fermi level the density of states, per eV and atom and averaged over about 0.1 eV, is highest (0.82) at −1.10 eV. Within 1.5 eV of the Fermi level it is lowest (0.40) at +0.20 eV.", "The remaining notes are on the crystal's structure and ground state.", "Another structure of this formula, one built by analogy with a form of WFeB, in space group Pnma, lies 42 meV per atom below the crystal."]}, "run_times": {"this_property": ["Our DFT code, r²SCAN single point with density of states (18 atoms, 264 k-points, 1,617-point k-mesh for the density of states, spin-polarised): 2.9 min on 16 vCPUs (AMD EPYC)."]}}